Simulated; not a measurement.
{"formula": "CaPdAl3", "space_group": "Pnma", "property": "optical response and colour of a metal", "method": {"name": "r²SCAN", "program": "dft", "known_error": "In our tests on 21 metals, its reflectance near 633 nm missed the measured one by 4 percentage points in the median, but by 19 to 28 in copper, TiN and AuAl₂, and in an earlier test by 38 in VN."}, "notes": ["The spectrum is that of independent particles, without local fields or spin–orbit coupling. The free electrons' damping isn't calculated, but taken as 0.1 eV. The transitions between bands are smeared by 0.1 eV, and their lifetimes, which would smooth peaks and dips, are left out.", "A reflectance is a flat surface's at normal incidence, and the colour is that of its mirror reflection in daylight. They and ε are means over polarisations. The film is free-standing and has that mean ε, and the sunlight is AM1.5G. The sphere is far smaller than the wavelength, and a value for a range is a mean over photon energy.", "The lowest plasmon is taken as the first energy at which ε₁ rises through zero with an ε₂ under 2, or under 5 if that zero is sharp. The strongest peak of energy loss can lie far higher. Over 8 eV ε₁ often grazes zero, so the plasmon can be many eV wide, and another zero could have counted. Its energy hasn't been tested against measurement."], "values": {"unscreened_plasma_energy_of_free_electrons_eV": 3.78, "least_unscreened_plasma_energy_over_polarisations_eV": 2.7, "polarisation_of_plasmon_and_onset": "along b", "lowest_plasmon_eV": 14.1, "interband_onset_eV": null, "reflectance_percent": {"450 nm": 55, "550 nm": 55, "633 nm": 56, "650 nm": 56}, "permittivity_at_633_nm": {"ε1": -3.7, "ε2": 21}, "interband_ε2": {"0.5 eV": 64, "0.75 eV": 70, "1 eV": 38, "1.25 eV": 26, "1.5 eV": 22, "2 eV": 20, "3 eV": 13, "5 eV": 5.7}, "plasmonic_quality_−ε1/ε2_at_633_nm": 0.18, "colour_CIELAB": {"L*": 79, "a*": 0, "b*": 0, "C*": 1}, "sunlight_absorbed_by_an_opaque_piece_percent": 38, "daylight_through_a_10_nm_film_percent": 25, "width_of_hyperbolic_range_eV": 0.0, "absorption_of_a_small_sphere_in_water_um2_per_um3": {"400 to 700 nm": 16, "700 to 1350 nm": 5.6}, "mean_interband_ε2_from_800_to_2500_nm": 44}, "structure": {"cell": {"a": 8.34, "b": 4.165, "c": 11.116}, "sites": [["Ca", "4c", 0.1822, 0.25, 0.0072], ["Pd", "4c", 0.119, 0.25, 0.3617], ["Al", "4c", 0.0558, 0.25, 0.5883], ["Al", "4c", 0.3477, 0.25, 0.7221], ["Al", "4c", 0.3944, 0.25, 0.2796]], "relaxed_in": "r²SCAN", "starting_structure": "a guess, made by putting other elements into a known structure and scaling its cell"}, "ground_state": {"method": "r²SCAN", "program": "dft", "energy_above_hull_meV_per_atom": 54, "magnetic_order": "none"}, "notes_on_the_results": {"notes": ["The free electrons' plasma energy is 3.78 eV (3.3 along a, 5.0 along b and 2.7 along c). The plasmon is given for light polarised along b, where the crystal conducts best. That polarisation's ε₁ first rises through zero at 2.07 eV, but with an ε₂ of 12 that is too damped to count as a plasmon. The lowest zero that is sharp, or has little loss, is the plasmon at 14.10 eV.", "For light polarised along b, the ε₂ of the transitions between bands is already over 1 at 0.3 eV, the lowest energy that is looked at, so no onset is given. A clear window, in which it stays under 1 just above the plasmon, is looked for only where the plasmon lies under 5 eV.", "At 633 nm, by axis, ε is −9.0 + 31i along a, −1.5 + 11i along b and −0.57 + 19i along c. Depending on the polarisation, it reflects 66% along a, 47% along b and 54% along c, a contrast of 19 points.", "The absorption of a small sphere of it in water has no strong, clear peak between 0.5 and 5 eV, but rises to 95 μm² per μm³ by 5 eV. The sphere's plasmon needs ε₁ near −3.5 and a small ε₂.", "From 2.07 eV to 2.76 eV, ε₁ is negative for one polarisation and positive for another, and that is the widest of several such stretches. But to count as hyperbolic it has to be larger in size than ε₂ in both, and no such range is 0.05 eV wide. Within that stretch it comes nearest at 2.28 eV, where ε is −11 + 18i along a, 2.0 + 14i along b and −2.5 + 18i along c."]}, "run_times": {"this_property": ["r²SCAN single point with independent-particle optics (20 atoms, 168 k-points, 84-point k-mesh for the optics, 228 bands, k·p interpolation between the k-points): 73 s on 16 vCPUs (Intel Xeon)."]}}